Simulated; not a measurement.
{"formula": "Fe2AlSi", "space_group": "P4/mmm", "property": "vacancy", "of": {"defect": "Si vacancy", "charge": 0}, "method": {"name": "r²SCAN supercell, relaxed in a fixed cell", "program": "dft", "known_error": "In 25 pure metals the vacancy's energy was 0.3 eV from the measured one on average and up to 1.1 eV off; no alloy or metallic compound was checked, and of magnetic compounds only two oxides, whose O vacancies were 0.3 and 0.9 eV too high."}, "notes": ["Those differ slightly, which adds to the error of any difference between the runs, and can by itself fail a check.", "It is in a ferromagnetic supercell of 64 atoms that repeats every 9.6 Å.", "In the compound the chemical potential of Si is at most its element's, and wherever it is lower, the vacancy costs less by as much.", "The remaining notes are on the crystal's structure and ground state.", "r²SCAN puts the magnetic metals Cr, Fe and Co too low in energy beside many of their compounds, so one that has been made can seem unstable, most of all where that element is among its competing phases."], "caution": "Some of these results are doubtful; see the notes after them.", "values": {"formation_energy_with_its_atom_put_in_its_element_eV": 1.48, "the_same_with_no_atom_moved_eV": 2.37, "element_as": "Si (space group Fd-3m)", "change_of_net_moment_muB": 5.0}, "structure": {"cell": {"a": 2.779, "c": 5.578}, "sites": [["Fe", "2g", 0, 0, 0.2659], ["Al", "1c", 0.5, 0.5, 0], ["Si", "1d", 0.5, 0.5, 0.5]], "relaxed_in": "r²SCAN", "starting_structure": "a calculated one from the Alexandria database"}, "ground_state": {"method": "r²SCAN", "program": "dft", "energy_above_hull_meV_per_atom": 28, "magnetic_order": "ferromagnetic", "kind_of_order_is_decided_in_this_method": false}, "notes_on_the_results": {"notes": ["The energy with no atom moved is rough, since it adds the gain by relaxing as found on the relaxation's coarser k-points.", "Relaxing moves the nearest atoms: 8 Fe by 0.12 Å inwards; 4 Si by 0.11 Å outwards; 2 Al by 0.06 Å outwards.", "The final run's finer k-points lowered the vacancy's energy by 0.12 eV, which is included. A learned potential (PET-OMat) gave DFT its first guess, and found no other low minimum by pushing the atoms around this vacancy. The potential also relaxed nearby atoms of other elements into the empty site. Only its lowest result was a further starting structure for DFT, with one Fe moved in from 2.4 Å away. That gave no clearly lower form. Also relaxed: the same site from a starting structure with another element's atom in the empty site, 0.15 eV higher (its largest move is Fe's 2.24 Å and its shortest new contact is Fe–Fe at 2.34 Å).", "The remaining notes are on the crystal's structure and ground state.", "The magnetic order is undecided, since the lowest states are too close to rank with confidence. DFT often gives a metal weak moments that the real one lacks, so this one's may not be real."]}, "run_times": {"this_property": ["The learned potential PET-OMat, relaxations of a supercell with a vacancy (63 atoms, 1 defect position): 36 s on 16 vCPUs (AMD EPYC).", "r²SCAN relaxation in a fixed cell, 2 runs (3×3×3 k-mesh, spin-polarised, 5 steps): 54 s (63 atoms) and 63 s (64 atoms) on 16 vCPUs (AMD EPYC).", "r²SCAN single point, 2 runs (4 atoms, spin-polarised): 8 s (432 k-points) and 20 s (3,456 k-points) on 4 vCPUs (AMD EPYC).", "r²SCAN single point, 2 runs (63 atoms, spin-polarised): 40 s (3×3×3 k-mesh) and 2.8 min (6×6×6 k-mesh) on 16 vCPUs.", "r²SCAN relaxation in a fixed cell (63 atoms, 3×3×3 k-mesh, spin-polarised, 9 steps): 36 min on 16 vCPUs (Intel Xeon).", "r²SCAN single point, with its SCF unconverged (63 atoms, 3×3×3 k-mesh, spin-polarised): 1.8 h on 4 vCPUs (Intel Xeon).", "r²SCAN single point (63 atoms, 3×3×3 k-mesh, spin-polarised): 11 min on 32 vCPUs (Intel Xeon).", "r²SCAN single point (63 atoms, 6×6×6 k-mesh, spin-polarised): 16 min on 16 vCPUs (Intel Xeon).", "Together these used 28 vCPU-hours.", "Its runs, timed or not, include those on the perfect crystal, but not any shared ones behind its element's energy.", "Besides those, the learned potential PET-OMat, relaxations with an atom of another element moved into the empty site: 6 min on 16 vCPUs (AMD EPYC), for 64 vacancies at once."]}}